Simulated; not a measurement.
{"formula": "BiO2", "space_group": "P4_2/mnm", "property": "phonon spectrum", "method": {"name": "harmonic phonons by finite displacements in r²SCAN", "program": "Our DFT code for the forces and phonopy 4.13 for the interpolation, with our own scripts for the force constants and sums", "known_error": "In our tests of r²SCAN, 11 of 136 crystals with a measured structure had an imaginary mode, and in 7 crystals whose lowest mode was at 20i to 73i cm⁻¹, VASP's lay within 9 cm⁻¹ of it."}, "notes": ["The force constants are from frozen waves at 10 distinct wavevectors, on a superlattice that is at least 14 Å across.", "The electrons are smeared by 0.15 eV, which weakens any anomaly that comes from the Fermi surface.", "The zone's boundary is listed only where a wave doubles the cell.", "In a metal an imaginary mode can depend on the functional: in our test on a compound without moments, one of about 70i cm⁻¹ in r²SCAN was a real 75 in PBEsol.", "The k-points can move a metal's low modes far: in our tests a denser mesh raised one by half in one metal, and made a large imaginary one real in another.", "The dispersion's lines are in the reciprocal axes of the conventional cell, and run from Γ up to the wave that doubles the primitive cell. A point with * is interpolated, which is least sure for the lowest branches, and can make a real mode imaginary.", "A negative frequency is an imaginary one.", "Wavevectors q are in the reciprocal axes of the conventional cell.", "The vibrations are calculated without spin–orbit coupling, which can shift them with such heavy atoms."], "caution": "Some of these results are doubtful; see the notes after them.", "values": {"has_imaginary_modes": true, "most_imaginary_frequency_cm-1": -402, "most_imaginary_at": "q = (1/4, 1/4, 1/2)", "highest_frequency_cm-1": 449, "optical_frequencies_at_gamma_cm-1": [78, 85, 112, 159, 159, 189, 189, 245, 292, 328, 359, 359, 366, 366, 449], "frequencies_at_zone_boundary_cm-1": {"R": [-384, -384, 68, 68, 89, 89, 186, 186, 191, 191, 229, 229, 288, 288, 361, 361, 400, 400], "A": [-235, -235, 53, 53, 127, 127, 175, 175, 183, 183, 188, 188, 330, 330, 374, 374, 374, 374], "Z": [-207, -207, 79, 79, 116, 116, 178, 178, 183, 183, 222, 222, 288, 288, 345, 345, 367, 367], "M": [37, 37, 56, 56, 132, 132, 195, 195, 245, 245, 271, 271, 286, 286, 373, 373, 373, 373], "X": [63, 63, 85, 85, 100, 100, 133, 133, 204, 204, 271, 271, 284, 284, 356, 356, 416, 416]}, "dispersion_cm-1": {"(ζ, 0, 0)": {"ζ = 0": [0, 0, 0, 78, 85, 112, 159, 159, 189, 189, 245, 292, 328, 359, 359, 366, 366, 449], "ζ = 1/8*": [-59, 20, 35, 77, 83, 114, 157, 161, 188, 188, 248, 289, 324, 355, 359, 360, 374, 447], "ζ = 1/4*": [-85, 38, 65, 74, 90, 116, 152, 158, 185, 189, 256, 281, 314, 328, 357, 359, 389, 439], "ζ = 3/8*": [-49, 53, 70, 88, 97, 115, 140, 144, 190, 200, 269, 271, 296, 300, 356, 358, 404, 428], "ζ = 1/2": [63, 63, 85, 85, 100, 100, 133, 133, 204, 204, 271, 271, 284, 284, 356, 356, 416, 416]}, "(ζ, ζ, 0)": {"ζ = 0": [0, 0, 0, 78, 85, 112, 159, 159, 189, 189, 245, 292, 328, 359, 359, 366, 366, 449], "ζ = 1/8*": [-75, 16, 27, 76, 89, 115, 154, 163, 186, 190, 251, 286, 320, 357, 359, 361, 367, 444], "ζ = 1/6*": [-87, 20, 35, 75, 96, 118, 148, 166, 188, 191, 254, 282, 315, 355, 357, 363, 368, 440], "ζ = 1/4": [-54, 28, 46, 70, 105, 122, 133, 174, 192, 202, 262, 271, 300, 342, 358, 366, 370, 426], "ζ = 3/8*": [35, 54, 62, 66, 124, 129, 187, 188, 194, 243, 254, 269, 279, 312, 367, 371, 372, 400], "ζ = 1/2": [37, 37, 56, 56, 132, 132, 195, 195, 245, 245, 271, 271, 286, 286, 373, 373, 373, 373]}, "(0, 0, ζ)": {"ζ = 0": [0, 0, 0, 78, 85, 112, 159, 159, 189, 189, 245, 292, 328, 359, 359, 366, 366, 449], "ζ = 1/8*": [-164, 28, 28, 75, 97, 124, 155, 155, 191, 191, 239, 288, 335, 335, 356, 379, 379, 443], "ζ = 1/4*": [-256, 51, 51, 128, 134, 141, 141, 152, 191, 191, 210, 274, 305, 305, 364, 383, 383, 418], "ζ = 1/3*": [-268, 64, 64, 130, 130, 131, 155, 169, 175, 188, 188, 260, 293, 293, 350, 378, 378, 392], "ζ = 3/8*": [-263, 63, 70, 70, 125, 125, 164, 171, 186, 186, 187, 252, 290, 290, 343, 374, 374, 378], "ζ = 1/2": [-207, -207, 79, 79, 116, 116, 178, 178, 183, 183, 222, 222, 288, 288, 345, 345, 367, 367]}}, "density_of_states": {"bin_width_cm-1": 25, "percent_of_modes": [0, 2, 8, 6, 8, 5, 6, 12, 5, 3, 3, 5, 5, 5, 7, 8, 3, 1], "percent_imaginary": 7.8}, "mean_frequency_cm-1": null, "zero_point_energy_meV_per_atom": null, "vibrational_entropy_J_per_K_mol_atoms": null, "isochoric_heat_capacity_J_per_K_mol_atoms": null}, "structure": {"cell": {"a": 5.105, "c": 3.53}, "sites": [["Bi", "2a", 0, 0, 0], ["O", "4f", 0.3072, 0.3072, 0]], "relaxed_in": "r²SCAN", "starting_structure": "a calculated one from the Materials Project"}, "ground_state": {"method": "r²SCAN", "program": "our DFT code", "energy_above_hull_meV_per_atom": 96, "magnetic_order": "none"}, "notes_on_the_results": {"notes": ["The imaginary modes weren't calculated again with more k-points, although too few can make one where the bands are steep.", "There are imaginary modes at 7 of the 10 wavevectors that were calculated. The lowest calculated mode is 402i cm⁻¹ at q = (1/4, 1/4, 1/2). It has 99% of its kinetic energy on O, and moves the atoms mostly along c. O moves furthest. So the crystal, as calculated, would distort at 0 K.", "The sums over the modes don't count as values, since they need every mode to be real. With every imaginary mode, which is 7.8% of all, taken as a real one of the same size, the sums over the zone give a mean frequency of 222 cm⁻¹, a zero-point energy of 41.3 meV per atom, and at 298 K an entropy of 28.7 and a heat capacity of 22.3 J/(K·mol of atoms).", "It's calculated as a metal, without LO–TO splitting, so if the real crystal has a gap, the top of each band of modes may be too low.", "The remaining notes are on the crystal's structure and ground state.", "The crystal's relaxation began in space group Imma with 12 atoms in the primitive cell, and ended within 0.03 Å of the higher symmetry of space group P4_2/mnm.", "The crystal lies 96 meV per atom above another structure of this formula, a measured one (COD 9009765) in space group C2/c.", "By the formula's charges, its Bi has a partly filled s shell, so in the real crystal those ions may split into two valences and open a gap. In our tests BaBiO₃, SrBiO₃ and BiO₂ were metals with one Bi site, but had gaps in lower forms with two."]}, "run_times": {"this_property": ["Our DFT code, r²SCAN single point (6 atoms, 1,024 k-points): 17 s on 4 vCPUs (AMD EPYC).", "Our DFT code, r²SCAN single point, 32 runs: from 11 s (6 atoms, 1,024 k-points) to 83 s (24 atoms, 256 k-points) on 16 vCPUs (AMD EPYC), summing to 23 min.", "phonopy, phonon spectrum and thermal properties from given force constants (6 atoms): 2 s on 4 vCPUs (AMD EPYC).", "phonopy, phonon density of states from given force constants (6 atoms): 2 s on 4 vCPUs (AMD EPYC).", "phonopy, phonon dispersion from given force constants (6 atoms): 2 s on 4 vCPUs (AMD EPYC).", "Together these used 6.1 vCPU-hours."]}}